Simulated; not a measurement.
{"formula": "ZnP2O6", "space_group": "C2/c", "property": "Seebeck coefficient against doping and temperature", "of": {"carriers": "holes"}, "method": {"name": "Boltzmann equation at a constant relaxation time, on r²SCAN's bands with spin–orbit coupling", "program": "The DFT code and BoltzTraP2 26.3.1"}, "notes": ["BoltzTraP2 interpolated the bands from 197 k-points that symmetry leaves distinct, and misses further points near the edges by about 1 meV.", "Each mass is that of one parabolic band with as many holes and the same conductivity or Seebeck coefficient.", "The values without an axis are for grains of all orientations side by side. In so low a symmetry the axes are the conductivity's principal ones, which are found anew at each doping and temperature.", "While one sign of carrier conducts, the coefficient depends on how the relaxation time changes with energy, and not on its length. The second set of values has scattering in proportion to the density of states, which in doped crystals missed measurements by more, nearly always falling short, and sometimes had the wrong sign.", "Doping only moves the Fermi level in the static crystal's bands, which is crude at 10²¹ per cm³. Phonon drag and polarons are left out, and whether the crystal can be so doped or so heated isn't calculated.", "The remaining notes are on the crystal's structure and ground state.", "The gap in r²SCAN is typically 20 to 30% too narrow, by our tests."], "caution": "Some of these results are doubtful; see the notes after them.", "values": {"net_doping_per_cm3": [1e+18, 1e+19, 1e+20, 1e+21], "seebeck_coefficient_microvolt_per_K": {"300 K": [760, 562, 366, 186], "600 K": [846, 647, 449, 254], "900 K": [882, 684, 485, 288]}, "seebeck_coefficient_with_scattering_by_density_of_states_microvolt_per_K": {"300 K": [658, 460, 266, 104], "600 K": [793, 594, 398, 213], "900 K": [857, 659, 461, 269]}, "seebeck_coefficient_by_axis_microvolt_per_K": {"best conducting": {"300 K": [737, 538, 343, 168], "600 K": [855, 657, 460, 267], "900 K": [890, 692, 494, 295]}, "second": {"300 K": [749, 551, 355, 174], "600 K": [841, 643, 444, 243], "900 K": [872, 674, 476, 278]}, "third": {"300 K": [812, 614, 416, 220], "600 K": [839, 640, 442, 248], "900 K": [881, 683, 484, 288]}}, "conductivity_over_relaxation_time_1e18_per_ohm_m_s": {"300 K": [0.0058, 0.058, 0.57, 4.9], "600 K": [0.0039, 0.039, 0.38, 3.6], "900 K": [0.0032, 0.032, 0.31, 3.1]}, "conductivity_over_relaxation_time_by_axis_1e18_per_ohm_m_s": {"best conducting": {"300 K": [0.0072, 0.072, 0.7, 5.6], "600 K": [0.0043, 0.043, 0.43, 4.2], "900 K": [0.0037, 0.037, 0.37, 3.6]}, "second": {"300 K": [0.0057, 0.057, 0.56, 4.7], "600 K": [0.0038, 0.038, 0.37, 3.5], "900 K": [0.0029, 0.029, 0.29, 2.8]}, "third": {"300 K": [0.0045, 0.045, 0.45, 4.5], "600 K": [0.0035, 0.035, 0.35, 3.3], "900 K": [0.0028, 0.028, 0.28, 2.7]}}, "fermi_level_below_the_valence_band_top_eV": {"300 K": [-0.16, -0.1, -0.04, 0.02], "600 K": [-0.4, -0.28, -0.16, -0.03], "900 K": [-0.64, -0.46, -0.28, -0.1]}, "conductivity_mass_in_electron_masses": {"300 K": [4.9, 4.9, 5.0, 5.7], "600 K": [7.3, 7.3, 7.3, 7.7], "900 K": [8.9, 8.9, 9.0, 9.2]}, "seebeck_mass_in_electron_masses": {"300 K": [7.9, 7.9, 8.0, 8.5], "600 K": [7.6, 7.7, 7.6, 7.6], "900 K": [6.8, 6.8, 6.7, 6.6]}, "highest_power_factor_over_relaxation_time_1e10_W_per_m_K2_s": {"300 K": 17, "600 K": 24, "900 K": 25}, "doping_at_that_power_factor_per_cm3": {"300 K": 1e+21, "600 K": 1e+21, "900 K": 1e+21}, "seebeck_coefficient_at_that_power_factor_microvolt_per_K": {"300 K": 186, "600 K": 254, "900 K": 288}, "gap_of_these_bands_eV": 5.71}, "structure": {"cell": {"a": 9.752, "b": 8.874, "c": 4.982, "beta": 108.44}, "sites": [["Zn", "4e", 0, 0.117, 0.25], ["P", "8f", 0.2132, 0.4101, 0.241], ["O", "8f", 0.125, 0.0734, 0.6578], ["O", "8f", 0.148, 0.494, 0.4584], ["O", "8f", 0.1495, 0.2571, 0.191]], "relaxed_in": "r²SCAN", "starting_structure": "a measured one from the Crystallography Open Database"}, "ground_state": {"method": "r²SCAN", "program": "dft", "energy_above_hull_meV_per_atom": 0, "magnetic_order": "none"}, "notes_on_the_results": {"notes": ["The bands have a gap of 5.71 eV, against a gap of 5.71 eV without spin–orbit coupling.", "Within 0.3 eV of their top, the valence bands have maxima at a point near k = (0.63, 0, −0.05) (2 valleys), at the zone-boundary point k = (1, 0, 0) (one valley, 0.14 eV lower) and at the zone-boundary point k = (1, 0, 0) (one valley, 0.28 eV lower). Here k is in the reciprocal axes of the conventional cell. Valleys with a barrier of under 15 meV between them count as one.", "The highest power factor is sought among the dopings of 10¹⁷ to 10²¹ per cm³ that give the coefficient the carriers' own sign, and leave the Fermi level within 0.5 eV of the gap. At 300, 600 and 900 K it is still rising at one of those limits."], "on_the_method": {"known_error": "In our only tests with gaps over 1 eV in r²SCAN, on three oxides and TiCoSb, whose gaps reach 2.2 eV, it fell short of all 14 measured coefficients, typically by a third."}}, "run_times": {"this_property": ["r²SCAN+SOC single point with band energies, 3 runs (18 atoms, 48 k-points): from 16 s (bands at 32 k-points) to 40 s (bands at 141 k-points) on 16 vCPUs (AMD EPYC), summing to 80 s.", "BoltzTraP2, band interpolation and Boltzmann transport (18 atoms, 11 bands, 197 irreducible k-points): 5 s on 4 vCPUs (Intel Xeon).", "BoltzTraP2, band interpolation and search for valleys (18 atoms, 11 bands, 197 irreducible k-points): 3 s on 4 vCPUs (Intel Xeon).", "Together these used 22 vCPU-minutes."]}}